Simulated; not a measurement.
{"subject": "Diffusion of In along the coincidence interface of Cu(001) with TiN(001)", "series": ["Solutes and the host's own atoms diffusing along the coincidence interface of Cu(001) with TiN(001), in which the moving element changes", "Diffusion of In along interfaces of Cu (fcc), in which the liner or cap changes"], "method": "Plane-wave PAW r²SCAN, at a cutoff of 510 eV, with no spin–orbit coupling, zero-point energy, tunnelling or entropy. The periodic cell has 177 sites and one defect, 9.1 Å from its images. Its size is fixed, as are the atoms at its second interface, 15.0 Å away through the Cu and 8.7 Å on the other side. The perfect crystal's cell has 108 sites, and meshes that are about as dense. A learned potential proposed the defect's forms and the hops between them, some of several atoms at once, from 4.5 Å into the Cu, where heights are negative, to 1.0 Å beyond the interface. The guest wasn't tried on the sites of the TiN or inside that, where it may lie lower. An optimiser of ours then relaxed on r²SCAN's forces the forms that might be lowest, and the forms and saddles of the lowest routes, aiming at 0.03 eV/Å, on 5 k-points and with a Gaussian smearing of 0.25 eV. Those runs had no spin. It passed by those of the host's hops that the potential, corrected by the case's DFT results, put about 0.3 eV or more under their route's top. Hops in which atoms pass from site to site in a ring round the cell were left out. Each relaxed hop was traced from end to end, in steps that move no atom by more than about 1 Å, so a short one may have no points but its ends and its top. No frequencies were calculated. Each energy is a single point on 30 k-points, with a search for lower electronic states, extrapolated from a smearing of 0.15 eV. There the program solves a few k-points and interpolates to the rest, and the search's trials take a coarser mesh. The other methods are such single points on r²SCAN's deciding structures, on 30 k-points, scaled to their own volume of Cu: PBEsol (480 eV, lengths × 0.9964) and RPBE (480 eV, lengths × 1.0269). Lengths, charges and moments are r²SCAN's. A route is a chain of hops that carries In on without end, at least partly along the named direction, and its migration barrier is its highest point over that defect's lowest form. A guest and its vacancy or extra atom travel together, within about half the cell's width, so routes on which they part are left out. Each activation energy counts from the lowest state in its own cell, so where the interface binds the mover it can have a higher one than the crystal and still carry more. An activation energy adds the cost of forming that defect from the lowest state of In in the same cell, with the host's atoms taken from or given to the perfect crystal.", "known_errors": "In random cases without a gap, a second search, twice as hard and on another potential, changed the easiest direction's value by 0.03 eV on average (2% of the mean value), and by over 0.1 eV in 4 of 32, and the other direction's by 0.02 eV on average (1% of the mean value), and by over 0.1 eV in 3 of 32. In tests, mostly of metals' grain boundaries, a new search in a cell of about twice the area changed the easiest direction's value by 0.15 eV on average (8% of the mean value), and by over 0.1 eV in 7 of 12, and the other direction's by 0.13 eV on average (6% of the mean value), and by over 0.1 eV in 3 of 11. One ordered boundary or interface at 0 K isn't a real one, which is more disordered and has many routes.", "lab_check": "This sort missed its lab check, of activation energies along wires' interfaces. Differences between liners or caps were off by 0.39 eV, or 128% of their measured size. Real liners and caps are often amorphous, and ours are crystals.", "clean_interface": {"method": "r²SCAN", "surface_cells_of_wire_and_partner": [13, 9], "angle_between_their_shortest_lattice_vectors_deg": 33.7, "wire_strain_percent": 0, "partner_principal_strains_percent": [1.5, 1.5], "wire_thickness_A": 15.0, "partner_thickness_A": 8.6, "wire_atoms_in_a_full_layer": 13, "wire_atoms_added_at_the_interface": 1, "wires_outer_layers": [{"atoms": 14, "spacing_from_the_partners_first_layer_A": 2.32}], "pairs_across_the_interface": {"Cu-N": {"shortest_A": 1.99, "within_2.44_A": {"pairs_per_nm2": 7.2, "mean_A": 2.01}}, "Cu-Ti": {"shortest_A": 2.67, "within_3.5_A": {"pairs_per_nm2": 45.7, "mean_A": 2.96}}}, "work_of_separation_J_m2": 1.44, "parted_face": "The faces keep the interface's own arrangement or number of atoms, so they aren't both perfect.", "work_of_adhesion_against_a_perfect_face_J_m2": 1.32, "work_of_parting_one_layer_within_the_wire_J_m2": 2.85, "found_by": "learned potentials' searches over translations and the number of the wire's atoms, with the lowest forms relaxed in r²SCAN. The orientation and termination were chosen, and the interface was kept sharp."}, "in_the_perfect_crystal": [{"defect": "In on a site", "searched": {"PET-MAD": {"starts": 5, "forms": 1}, "r²SCAN": {"forms": 1}}, "forms": [{"form": "A", "In": {"neighbours_A": {"Cu": [2.61, 2.61, 2.61, 2.61, 2.62, 2.62, 2.62, 2.62, 2.62, 2.62, 2.62, 2.62]}, "next_atom_beyond_those_A": 3.58, "Voronoi_volume_A3": 12.7, "from_the_nearest_Cu_site_A": 0.0, "Bader_charge_e": 0.41}, "over_the_lowest_form_eV": {"r²SCAN": 0.0}}], "lowest_form_over_the_lowest_state_of_In_here_eV": {"r²SCAN": 0.0, "PBEsol": 0.0, "RPBE": 0.0}}, {"defect": "In in place of Cu, with one Cu vacancy", "searched": {"PET-MAD": {"starts": 20, "forms": 5, "paths": 9}, "r²SCAN": {"forms": 2, "paths": 2, "further_tops_looked_at": 1}}, "forms": [{"form": "A", "In": {"neighbours_A": {"Cu": [2.56, 2.56, 2.56, 2.56, 2.61, 2.61, 2.69, 2.69, 2.69, 2.69, 2.76]}, "next_atom_beyond_those_A": 3.38, "Voronoi_volume_A3": 14.1, "from_the_nearest_Cu_site_A": 0.22, "Bader_charge_e": 0.43}, "emptiest_Cu_site_before_it_was_emptied": {"neighbours_A": {"Cu": [2.53, 2.53, 2.53, 2.53, 2.53, 2.53, 2.53, 2.53, 2.53, 2.53, 2.53, 2.53]}, "next_atom_beyond_those_A": 3.58, "Voronoi_volume_A3": 11.4}, "nearest_atom_to_that_site_now_A": 2.31, "In_to_that_A": 2.31, "over_the_lowest_form_eV": {"r²SCAN": 0.0}}, {"form": "B", "In": {"neighbours_A": {"Cu": [2.61, 2.61, 2.61, 2.61, 2.61, 2.62, 2.62, 2.62, 2.62, 2.62, 2.62, 2.62]}, "next_atom_beyond_those_A": 3.56, "Voronoi_volume_A3": 12.7, "from_the_nearest_Cu_site_A": 0.02, "Bader_charge_e": 0.42}, "emptiest_Cu_site_before_it_was_emptied": {"neighbours_A": {"Cu": [2.53, 2.53, 2.53, 2.53, 2.53, 2.53, 2.53, 2.53, 2.53, 2.53, 2.53, 2.53]}, "next_atom_beyond_those_A": 3.58, "Voronoi_volume_A3": 11.4}, "nearest_atom_to_that_site_now_A": 2.43, "In_to_that_A": 4.36, "over_the_lowest_form_eV": {"r²SCAN": 0.29}}], "lowest_form_over_the_lowest_state_of_In_here_eV": {"r²SCAN": 0.86, "PBEsol": 0.96, "RPBE": 0.76}, "main_hops": [{"hop": 1, "between_forms": ["A", "A"], "atoms_that_move_A": [["In", 2.09]], "In_at_the_top": {"neighbours_A": {"Cu": [2.46, 2.46, 2.46, 2.46, 2.79, 2.79, 2.79, 2.79]}, "next_atom_beyond_those_A": 3.32, "Voronoi_volume_A3": 15.6, "Bader_charge_e": 0.5}, "top_over_its_two_ends_eV": {"r²SCAN": [0.43, 0.43]}, "top_over_the_lowest_form_eV": {"r²SCAN": 0.43}}, {"hop": 2, "between_forms": ["A", "B"], "atoms_that_move_A": [["Cu", 2.42]], "Cu_at_the_top": {"neighbours_A": {"Cu": [2.34, 2.34, 2.34, 2.35]}, "next_atom_beyond_those_A": 2.74, "Voronoi_volume_A3": 14.5, "Bader_charge_e": 0.07}, "top_over_its_two_ends_eV": {"r²SCAN": [0.83, 0.54]}, "top_over_the_lowest_form_eV": {"r²SCAN": 0.83}}], "lowest_route_in_any_direction": {"hops_in_a_repeat": 7, "repeat_A": 2.53, "highest_hop": 2, "migration_barrier_eV": {"r²SCAN": 0.83, "PBEsol": 0.84, "RPBE": 0.71}}}, {"defect": "In as an interstitial, or on a site beside an interstitial Cu atom", "not_calculated": "The learned potential put this defect's forms, and any routes that it found, over 1 eV above another's."}], "at_the_interface": [{"defect": "In on a site", "searched": {"PET-MAD": {"starts": 30, "forms": 14}, "r²SCAN": {"forms": 2}}, "forms": [{"form": "A", "In": {"height_A": -2.6, "neighbours_A": {"Cu": [2.59, 2.61, 2.65, 2.69, 2.7, 2.75, 2.78, 2.78, 2.81, 2.81, 2.82, 3.03, 3.06, 3.19]}, "next_atom_beyond_those_A": 3.45, "Voronoi_volume_A3": 14.7, "from_the_nearest_Cu_site_A": 0.03, "Bader_charge_e": 0.47}, "over_the_lowest_form_eV": {"r²SCAN": 0.0}}], "lowest_form_over_the_lowest_state_of_In_here_eV": {"r²SCAN": 0.0, "PBEsol": 0.0, "RPBE": 0.0}}, {"defect": "In in place of Cu, with one Cu vacancy", "searched": {"PET-MAD": {"starts": 292, "forms": 202, "paths": 455}, "r²SCAN": {"forms": 22, "paths": 15, "further_tops_looked_at": 16}}, "forms": [{"form": "A", "In": {"height_A": -2.54, "neighbours_A": {"Cu": [2.65, 2.66, 2.67, 2.67, 2.73, 2.73, 2.81, 2.81, 2.81, 2.84, 2.85, 2.98, 3.0, 3.26]}, "next_atom_beyond_those_A": 3.52, "Voronoi_volume_A3": 15.0, "from_the_nearest_Cu_site_A": 0.13, "Bader_charge_e": 0.46}, "emptiest_Cu_site_before_it_was_emptied": {"height_A": -1.56, "neighbours_A": {"Cu": [2.34, 2.36, 2.4, 2.42, 2.43, 2.45, 2.57, 2.57, 2.81], "Ti": [2.69]}, "next_atom_beyond_those_A": 3.22, "Voronoi_volume_A3": 11.8}, "nearest_atom_to_that_site_now_A": 1.96, "In_to_that_A": 4.05, "over_the_lowest_form_eV": {"r²SCAN": 0.0}}, {"form": "B", "In": {"height_A": -2.6, "neighbours_A": {"Cu": [2.6, 2.61, 2.67, 2.71, 2.74, 2.75, 2.77, 2.77, 2.78, 2.82, 2.93, 2.96, 3.03]}, "next_atom_beyond_those_A": 3.27, "Voronoi_volume_A3": 14.8, "from_the_nearest_Cu_site_A": 0.05, "Bader_charge_e": 0.46}, "emptiest_Cu_site_before_it_was_emptied": {"height_A": -1.56, "neighbours_A": {"Cu": [2.34, 2.36, 2.4, 2.42, 2.43, 2.45, 2.57, 2.57, 2.81], "Ti": [2.69]}, "next_atom_beyond_those_A": 3.22, "Voronoi_volume_A3": 11.8}, "nearest_atom_to_that_site_now_A": 2.09, "In_to_that_A": 4.5, "over_the_lowest_form_eV": {"r²SCAN": 0.06}}, {"form": "C", "In": {"height_A": -1.29, "neighbours_A": {"Cu": [2.52, 2.57, 2.62, 2.64, 2.65, 2.68, 2.76], "N": [2.62], "Ti": [2.87]}, "next_atom_beyond_those_A": 3.19, "Voronoi_volume_A3": 15.7, "from_the_nearest_Cu_site_A": 0.1, "Bader_charge_e": 0.27}, "emptiest_Cu_site_before_it_was_emptied": {"height_A": -1.26, "neighbours_A": {"Cu": [2.4, 2.48, 2.51, 2.51, 2.54, 2.54, 2.54, 2.65, 3.0], "N": [2.57], "Ti": [2.74]}, "next_atom_beyond_those_A": 3.21, "Voronoi_volume_A3": 12.7}, "nearest_atom_to_that_site_now_A": 2.12, "In_to_that_A": 2.6, "over_the_lowest_form_eV": {"r²SCAN": 0.76}}], "lowest_form_over_the_lowest_state_of_In_here_eV": {"r²SCAN": 0.23, "PBEsol": 0.21, "RPBE": 0.27}, "main_hops": [{"hop": 1, "between_forms": ["one that isn't listed", "one that isn't listed"], "atoms_that_move_A": [["Cu", 2.47], ["In", 2.26], ["Cu", 1.75]], "In_at_the_top": {"height_A": -1.66, "neighbours_A": {"Cu": [2.55, 2.56, 2.57, 2.57, 2.68, 2.7, 2.71, 2.91, 2.96, 3.03], "Ti": [2.98]}, "next_atom_beyond_those_A": 3.2, "Voronoi_volume_A3": 15.4, "Bader_charge_e": 0.33}, "top_over_the_lowest_form_eV": {"r²SCAN": 1.09}}, {"hop": 2, "between_forms": ["one that isn't listed", "one that isn't listed"], "atoms_that_move_A": [["Cu", 2.08]], "Cu_at_the_top": {"height_A": -1.27, "neighbours_A": {"Cu": [2.34, 2.44, 2.53, 2.57, 2.84], "In": [2.6], "Ti": [2.66], "N": [2.68]}, "next_atom_beyond_those_A": 2.99, "Voronoi_volume_A3": 15.0, "Bader_charge_e": -0.1}, "top_over_the_lowest_form_eV": {"r²SCAN": 1.12}}, {"hop": 3, "between_forms": ["one that isn't listed", "one that isn't listed"], "atoms_that_move_A": [["Cu", 2.29], ["Cu", 2.0], ["Cu", 1.25]], "Cu_at_the_top": {"height_A": -2.94, "neighbours_A": {"Cu": [2.42, 2.43, 2.44, 2.47, 2.49, 2.72, 2.73, 2.74, 2.84], "In": [2.92]}, "next_atom_beyond_those_A": 3.28, "Voronoi_volume_A3": 14.2, "Bader_charge_e": 0.05}, "top_over_the_lowest_form_eV": {"r²SCAN": 1.17}}, {"hop": 4, "between_forms": ["C", "C"], "atoms_that_move_A": [["In", 2.66]], "In_at_the_top": {"height_A": -1.42, "neighbours_A": {"Cu": [2.43, 2.43, 2.7, 2.7, 2.74, 2.74], "Ti": [2.7]}, "next_atom_beyond_those_A": 3.14, "Voronoi_volume_A3": 16.9, "Bader_charge_e": 0.21}, "top_over_its_two_ends_eV": {"r²SCAN": [0.44, 0.44]}, "top_over_the_lowest_form_eV": {"r²SCAN": 1.2}}], "lowest_route_along_[110]": {"hops_in_a_repeat": 53, "repeat_A": {"[110]": 2.53, "[-110]": 12.64}, "highest_hop": 4, "migration_barrier_eV": {"r²SCAN": 1.2, "PBEsol": 1.31, "RPBE": 0.94}}, "lowest_route_along_[-110]": {"hops_in_a_repeat": 53, "repeat_A": {"[110]": 2.53, "[-110]": 12.64}, "highest_hop": 4, "migration_barrier_eV": {"r²SCAN": 1.2, "PBEsol": 1.31, "RPBE": 0.94}}}, {"defect": "In as an interstitial, or on a site beside an interstitial Cu atom", "searched": {"PET-MAD": {"starts": 250, "forms": 120, "paths": 549}, "r²SCAN": {"forms": 20, "paths": 11, "further_tops_looked_at": 18}}, "forms": [{"form": "A", "In": {"height_A": -2.67, "neighbours_A": {"Cu": [2.61, 2.64, 2.69, 2.72, 2.73, 2.73, 2.77, 2.79, 2.86, 2.93, 2.97, 3.0, 3.05, 3.1]}, "next_atom_beyond_those_A": 3.35, "Voronoi_volume_A3": 15.0, "from_the_nearest_Cu_site_A": 0.11, "Bader_charge_e": 0.5}, "Cu_atom_farthest_off_a_site": {"height_A": -1.46, "neighbours_A": {"Cu": [2.31, 2.31, 2.34, 2.35, 2.58, 2.6, 2.65, 2.66], "Ti": [2.61]}, "next_atom_beyond_those_A": 3.1, "Voronoi_volume_A3": 12.4, "from_the_nearest_Cu_site_A": 1.24}, "In_to_that_A": 3.1, "host_atoms_well_off_their_sites": 3, "over_the_lowest_form_eV": {"r²SCAN": 0.0}}, {"form": "B", "In": {"height_A": -1.46, "neighbours_A": {"Cu": [2.55, 2.55, 2.6, 2.64, 2.66, 2.66, 2.68, 2.71, 2.81, 2.86], "Ti": [2.85], "N": [2.96]}, "next_atom_beyond_those_A": 3.53, "Voronoi_volume_A3": 14.2, "from_the_nearest_Cu_site_A": 0.26, "Bader_charge_e": 0.25}, "Cu_atom_farthest_off_a_site": {"height_A": -1.48, "neighbours_A": {"Cu": [2.31, 2.31, 2.31, 2.33, 2.55, 2.57, 2.58, 2.61], "Ti": [2.63]}, "next_atom_beyond_those_A": 3.2, "Voronoi_volume_A3": 12.1, "from_the_nearest_Cu_site_A": 1.28}, "In_to_that_A": 5.18, "host_atoms_well_off_their_sites": 3, "over_the_lowest_form_eV": {"r²SCAN": 0.62}}, {"form": "C", "In": {"height_A": -1.41, "neighbours_A": {"Cu": [2.53, 2.62, 2.63, 2.68, 2.71, 2.71, 2.83, 2.86, 2.89, 2.92], "Ti": [2.82], "N": [3.12, 3.13]}, "next_atom_beyond_those_A": 3.31, "Voronoi_volume_A3": 15.0, "from_the_nearest_Cu_site_A": 0.48, "Bader_charge_e": 0.26}, "Cu_atom_farthest_off_a_site": {"height_A": -1.29, "neighbours_A": {"Cu": [2.29, 2.35, 2.35, 2.38, 2.5, 2.64, 2.83], "Ti": [2.62], "N": [2.88]}, "next_atom_beyond_those_A": 2.92, "Voronoi_volume_A3": 12.6, "from_the_nearest_Cu_site_A": 1.44}, "In_to_that_A": 2.92, "host_atoms_well_off_their_sites": 4, "over_the_lowest_form_eV": {"r²SCAN": 0.85}}, {"form": "D", "In": {"height_A": -1.06, "neighbours_A": {"N": [2.31], "Cu": [2.5, 2.53, 2.62, 2.67, 2.71, 2.74, 2.8, 2.88, 2.97]}, "next_atom_beyond_those_A": 3.05, "Voronoi_volume_A3": 14.0, "from_the_nearest_Cu_site_A": 1.02, "Bader_charge_e": 0.5}, "Cu_atom_farthest_off_a_site": {"height_A": -1.54, "neighbours_A": {"Cu": [2.21, 2.27, 2.3, 2.39, 2.45, 2.54, 2.76], "In": [2.5], "Ti": [2.78]}, "next_atom_beyond_those_A": 3.03, "Voronoi_volume_A3": 11.7, "from_the_nearest_Cu_site_A": 1.53}, "In_to_that_A": 2.5, "host_atoms_well_off_their_sites": 8, "over_the_lowest_form_eV": {"r²SCAN": 1.36}}, {"form": "E", "In": {"height_A": -1.58, "neighbours_A": {"Cu": [2.44, 2.49, 2.49, 2.58, 2.6, 2.62, 2.64, 2.74, 2.91, 2.92], "Ti": [2.83]}, "next_atom_beyond_those_A": 3.38, "Voronoi_volume_A3": 13.7, "from_the_nearest_Cu_site_A": 0.9, "Bader_charge_e": 0.17}, "Cu_atom_farthest_off_a_site": {"height_A": -1.46, "neighbours_A": {"Cu": [2.31, 2.32, 2.41, 2.57, 2.58, 2.66, 2.79], "In": [2.62], "Ti": [2.76]}, "next_atom_beyond_those_A": 2.94, "Voronoi_volume_A3": 13.2, "from_the_nearest_Cu_site_A": 1.23}, "In_to_that_A": 2.62, "host_atoms_well_off_their_sites": 4, "over_the_lowest_form_eV": {"r²SCAN": 1.45}}], "lowest_form_over_the_lowest_state_of_In_here_eV": {"r²SCAN": 0.36, "PBEsol": 0.35, "RPBE": 0.22}, "main_hops": [{"hop": 1, "between_forms": ["B", "D"], "atoms_that_move_A": [["Cu", 1.89], ["Cu", 1.56], ["Cu", 1.44], ["Cu", 1.15], ["In", 1.11], ["Cu", 0.95], ["Cu", 0.94], ["Cu", 0.87], ["Cu", 0.82]], "In_at_the_top": {"height_A": -1.15, "neighbours_A": {"N": [2.41], "Cu": [2.57, 2.58, 2.62, 2.64, 2.65, 2.69, 2.76, 2.82, 3.06, 3.07], "Ti": [3.0]}, "next_atom_beyond_those_A": 3.18, "Voronoi_volume_A3": 14.2, "Bader_charge_e": 0.49}, "top_over_its_two_ends_eV": {"r²SCAN": [1.0, 0.26]}, "top_over_the_lowest_form_eV": {"r²SCAN": 1.62}}, {"hop": 2, "between_forms": ["C", "E"], "atoms_that_move_A": [["Cu", 1.84], ["Cu", 1.45], ["Cu", 1.45], ["Cu", 1.2]], "Cu_at_the_top": {"height_A": -1.39, "neighbours_A": {"Cu": [2.24, 2.31, 2.41, 2.43, 2.44, 2.52, 2.8], "Ti": [2.65]}, "next_atom_beyond_those_A": 2.93, "Voronoi_volume_A3": 12.6, "Bader_charge_e": -0.17}, "top_over_its_two_ends_eV": {"r²SCAN": [0.86, 0.26]}, "top_over_the_lowest_form_eV": {"r²SCAN": 1.71}}], "lowest_route_along_[110]": {"highest_hop": 2, "migration_barrier_eV": {"r²SCAN": 1.71, "PBEsol": 1.78, "RPBE": 1.36}}, "lowest_route_along_[-110]": {"highest_hop": 2, "migration_barrier_eV": {"r²SCAN": 1.71, "PBEsol": 1.78, "RPBE": 1.36}}}], "result": {"in the perfect crystal": {"carried_in_r²SCAN_by": "In in place of Cu, with one Cu vacancy", "activation_energy_eV": {"r²SCAN": 1.69, "PBEsol": 1.8, "RPBE": 1.47}}, "along [110]": {"carried_in_r²SCAN_by": "In in place of Cu, with one Cu vacancy", "activation_energy_eV": {"r²SCAN": 1.43, "PBEsol": 1.53, "RPBE": 1.2}}, "along [-110]": {"carried_in_r²SCAN_by": "In in place of Cu, with one Cu vacancy", "activation_energy_eV": {"r²SCAN": 1.43, "PBEsol": 1.53, "RPBE": 1.2}}, "segregation_energy_eV_negative_if_bound": {"r²SCAN": -0.84, "PBEsol": -0.85, "RPBE": -0.76}, "easiest_top_over_the_lowest_state_in_the_perfect_crystal_eV": {"r²SCAN": 0.59, "PBEsol": 0.68, "RPBE": 0.44}, "easiest_direction_less_the_perfect_crystal_eV": {"r²SCAN": -0.26, "PBEsol": -0.27, "RPBE": -0.27}, "agreement": "The methods agree on the sign. In r²SCAN, PBEsol and RPBE the activation energy is lower along the interface. They span 0.01 eV, or 4% of the largest.", "with_the_segregation_energy_counted": {"about": "That difference plus the segregation energy is the change in the activation energy of the flux of In, while it's dilute and in equilibrium with the perfect crystal. A strongly bound one soon fills its sites, and then gains less.", "easiest_direction_less_the_perfect_crystal_eV": {"r²SCAN": -1.11, "PBEsol": -1.12, "RPBE": -1.03}, "agreement": "The methods agree on the sign. In r²SCAN, PBEsol and RPBE that flux has a lower activation energy along the interface. They span 0.09 eV, or 8% of the largest."}, "log10_rates": {"about": "The common logarithm of (kT/h) exp(−E/kT), per second, with that activation energy as E. The prefactor is assumed, and entropies and correlation are left out, so it may be off by a few powers of ten.", "at_100_C": {"easiest direction": {"r²SCAN": -6.4, "PBEsol": -7.8, "RPBE": -3.3, "spread": 4.5}, "perfect crystal": {"r²SCAN": -9.9, "PBEsol": -11.4, "RPBE": -7.0, "spread": 4.4}}, "at_400_C": {"easiest direction": {"r²SCAN": 2.4, "PBEsol": 1.7, "RPBE": 4.2, "spread": 2.5}, "perfect crystal": {"r²SCAN": 0.5, "PBEsol": -0.3, "RPBE": 2.1, "spread": 2.4}}}}, "structures": {"of": "In in place of Cu, with one Cu vacancy, at the interface, relaxed in r²SCAN", "cell_A": [[-7.5849, 5.0566, 0.0], [-5.0566, -7.5849, 0.0], [3.7924, -2.5283, 23.6599]], "interface_at_z_A": 11.83, "symbols": "Ti N Ti N Ti N Ti N Ti N Ti N Ti N Ti N Ti N Cu Cu Cu Cu Cu Cu Cu Cu Cu Cu Cu Cu Cu Ti N Ti N Ti N Ti N Ti N Ti N Ti N Ti N Ti N Ti N Ti N Ti N Ti N Ti N Ti N Ti N Ti N Ti N Ti N Ti N Ti N Ti N Ti N Ti N Ti N Ti N Ti N Cu Cu Cu Cu Cu Cu Cu Cu Cu Cu Cu Cu Cu Cu Cu Cu Cu Cu Cu Cu Cu Cu Cu Cu Cu Cu Cu Cu Cu Cu Cu Cu Cu Cu Cu Cu Cu Cu Cu Cu Cu Cu Cu Cu Cu Cu Cu Cu Cu Cu Cu Cu Cu Cu Cu Cu Cu Cu Cu Cu Cu Cu Cu Cu Cu Cu Cu Cu Cu Cu Cu Cu Cu Cu Cu Cu Cu Cu Cu Cu Cu Cu Cu Cu Cu Cu Cu Cu Cu Cu In", "lowest_form_A": [[10.54, 2.14, 19.23], [12.64, 2.53, 19.19], [7.21, -2.96, 19.23], [9.26, -2.53, 19.24], [8.89, -0.43, 19.23], [10.96, -0.0, 19.24], [13.02, 0.43, 19.23], [10.11, -6.74, 19.23], [9.68, -4.68, 19.23], [11.78, -4.2, 19.31], [11.34, -2.1, 19.23], [13.5, -1.66, 19.32], [8.01, 3.84, 19.24], [10.11, 4.21, 19.23], [4.63, -1.31, 19.24], [6.72, -0.87, 19.32], [6.32, 1.26, 19.27], [8.45, 1.66, 19.31], [6.32, 1.26, 21.86], [13.81, -1.35, 21.41], [8.88, -1.25, 21.75], [8.76, 1.35, 21.41], [8.83, 3.83, 21.75], [11.39, -6.36, 21.75], [11.34, -1.28, 21.75], [11.37, 1.24, 21.68], [6.3, -3.79, 21.67], [6.41, -1.18, 21.41], [13.93, 1.26, 21.67], [8.85, -3.77, 21.68], [11.46, -3.88, 21.41], [4.26, 0.86, 12.95], [6.32, 1.26, 13.01], [5.89, 3.34, 13.02], [8.01, 3.78, 13.03], [2.53, -1.63, 13.0], [4.63, -1.28, 13.0], [6.74, -0.83, 13.02], [8.84, -0.43, 12.98], [8.38, 1.66, 12.99], [10.54, 2.1, 12.98], [10.13, 4.12, 13.01], [7.15, -2.94, 13.0], [9.27, -2.55, 13.0], [11.37, -2.12, 12.95], [10.94, 0.02, 12.94], [13.07, 0.41, 12.97], [12.62, 2.51, 13.0], [9.66, -4.64, 12.92], [6.31, 1.26, 15.11], [8.42, 1.68, 15.05], [8.01, 3.79, 15.07], [10.11, 4.2, 15.04], [4.63, -1.27, 15.07], [6.74, -0.85, 15.06], [8.85, -0.43, 15.07], [10.95, -0.01, 15.02], [10.52, 2.08, 15.09], [12.64, 2.52, 15.03], [7.16, -2.95, 15.07], [9.27, -2.54, 15.02], [11.37, -2.11, 15.06], [5.9, 3.36, 15.05], [13.06, 0.41, 15.06], [2.52, -1.69, 15.03], [9.7, -4.64, 15.06], [4.21, 0.84, 15.04], [8.42, 1.68, 17.19], [10.53, 2.1, 17.19], [10.12, 4.2, 17.16], [7.17, -2.95, 17.19], [6.74, -0.84, 17.19], [8.85, -0.43, 17.19], [10.95, 0.01, 17.16], [13.06, 0.42, 17.18], [12.64, 2.52, 17.16], [9.69, -4.64, 17.18], [9.28, -2.54, 17.15], [11.38, -2.11, 17.18], [13.48, -1.7, 17.18], [8.0, 3.79, 17.2], [10.11, -6.73, 17.16], [4.64, -1.27, 17.19], [11.8, -4.22, 17.19], [6.32, 1.26, 17.23], [7.58, 2.56, 23.44], [15.14, -0.02, 23.44], [10.09, 0.03, 23.44], [10.1, 2.51, 23.4], [5.09, -2.5, 23.43], [12.64, -5.08, 23.44], [12.66, -0.01, 23.4], [12.64, 2.53, 23.42], [7.56, -2.51, 23.4], [7.62, 0.01, 23.44], [10.13, -5.03, 23.4], [10.14, -2.55, 23.44], [12.62, -2.53, 23.44], [5.07, 6.33, 1.55], [7.58, -3.79, 1.55], [7.59, 3.8, 1.55], [2.53, -1.26, 1.54], [2.55, 1.27, 1.56], [10.12, -1.26, 1.56], [10.12, 3.8, 1.55], [5.06, -1.25, 1.54], [5.06, 1.26, 1.56], [5.06, 3.81, 1.57], [7.59, -1.27, 1.57], [7.59, 1.28, 1.56], [10.11, 1.26, 1.57], [6.33, 5.08, 3.34], [1.28, 0.01, 3.35], [8.87, 2.55, 3.36], [8.86, 5.07, 3.34], [3.79, 0.0, 3.36], [3.81, 2.54, 3.35], [11.39, 2.53, 3.35], [6.32, -2.52, 3.34], [6.32, 0.01, 3.36], [6.33, 2.54, 3.36], [8.86, -2.53, 3.34], [8.85, 0.01, 3.35], [11.39, 0.02, 3.35], [2.54, -1.25, 5.17], [2.53, 1.27, 5.15], [10.13, 3.83, 5.14], [5.04, -1.27, 5.15], [5.05, 1.27, 5.14], [5.07, 3.83, 5.13], [7.6, -3.79, 5.12], [7.58, -1.28, 5.12], [7.6, 1.27, 5.12], [7.6, 3.84, 5.13], [10.12, -1.26, 5.11], [10.14, 1.28, 5.15], [12.68, 1.28, 5.16], [3.78, 0.02, 6.96], [3.78, 2.59, 6.92], [6.33, -2.54, 6.99], [6.34, -0.03, 6.86], [6.34, 2.58, 6.85], [6.35, 5.07, 7.01], [8.83, -2.54, 6.92], [8.87, -0.04, 6.88], [8.86, 2.58, 6.86], [8.88, 5.06, 7.03], [11.42, 0.02, 6.93], [11.43, 2.6, 6.92], [8.87, -5.04, 6.99], [5.13, 1.38, 8.54], [5.01, 3.87, 8.86], [7.65, -1.36, 8.81], [7.6, 1.14, 8.57], [7.58, 3.59, 8.73], [10.06, -1.25, 8.72], [10.12, 1.39, 8.49], [10.04, 3.98, 9.17], [5.18, -1.16, 8.71], [12.62, 1.32, 8.78], [7.6, -3.8, 8.83], [10.1, -3.67, 8.75], [6.23, 2.43, 10.46], [13.28, 0.23, 10.99], [8.81, -0.64, 10.96], [8.88, 1.9, 10.41], [4.75, -1.7, 11.06], [4.05, 0.54, 10.39], [10.99, 0.2, 10.3], [11.42, 2.53, 10.58], [7.14, -2.7, 10.98], [6.49, -0.0, 10.44], [9.11, -4.5, 10.87], [11.29, -2.15, 10.9], [8.02, 4.05, 11.08], [2.58, -1.41, 9.29]], "top_of_the_easiest_route_A": [[10.54, 2.14, 19.23], [12.64, 2.53, 19.19], [7.21, -2.96, 19.23], [9.26, -2.53, 19.24], [8.89, -0.43, 19.23], [10.96, -0.0, 19.24], [13.02, 0.43, 19.23], [10.11, -6.74, 19.23], [9.68, -4.68, 19.23], [11.78, -4.2, 19.31], [11.34, -2.1, 19.23], [13.5, -1.66, 19.32], [8.01, 3.84, 19.24], [10.11, 4.21, 19.23], [4.63, -1.31, 19.24], [6.72, -0.87, 19.32], [6.32, 1.26, 19.27], [8.45, 1.66, 19.31], [6.32, 1.26, 21.86], [13.81, -1.35, 21.41], [8.88, -1.25, 21.75], [8.76, 1.35, 21.41], [8.83, 3.83, 21.75], [11.39, -6.36, 21.75], [11.34, -1.28, 21.75], [11.37, 1.24, 21.68], [6.3, -3.79, 21.67], [6.41, -1.18, 21.41], [13.93, 1.26, 21.67], [8.85, -3.77, 21.68], [11.46, -3.88, 21.41], [4.25, 0.85, 12.97], [6.32, 1.26, 13.0], [5.9, 3.36, 13.01], [8.02, 3.79, 13.03], [2.5, -1.62, 13.02], [4.62, -1.26, 13.03], [6.74, -0.83, 13.01], [8.84, -0.42, 12.97], [8.39, 1.68, 12.97], [10.54, 2.11, 13.02], [10.15, 4.14, 13.02], [7.14, -2.95, 12.98], [9.27, -2.57, 12.97], [11.39, -2.11, 12.97], [10.96, 0.04, 12.96], [13.08, 0.41, 12.98], [12.64, 2.53, 13.1], [9.68, -4.65, 13.02], [6.32, 1.26, 15.11], [8.42, 1.68, 15.05], [8.01, 3.79, 15.07], [10.11, 4.21, 15.04], [4.63, -1.26, 15.07], [6.74, -0.84, 15.06], [8.85, -0.42, 15.06], [10.95, -0.0, 15.02], [10.51, 2.09, 15.1], [12.64, 2.53, 15.08], [7.17, -2.94, 15.09], [9.27, -2.53, 15.02], [11.37, -2.11, 15.06], [5.9, 3.37, 15.06], [13.06, 0.4, 15.09], [2.53, -1.69, 15.04], [9.72, -4.62, 15.1], [4.22, 0.85, 15.05], [8.41, 1.68, 17.19], [10.53, 2.11, 17.2], [10.12, 4.21, 17.16], [7.17, -2.94, 17.2], [6.74, -0.84, 17.18], [8.85, -0.42, 17.19], [10.95, 0.0, 17.16], [13.06, 0.41, 17.2], [12.64, 2.53, 17.16], [9.7, -4.64, 17.2], [9.27, -2.54, 17.16], [11.38, -2.11, 17.19], [13.48, -1.7, 17.18], [8.0, 3.79, 17.2], [10.11, -6.74, 17.16], [4.64, -1.26, 17.2], [11.81, -4.21, 17.19], [6.32, 1.26, 17.23], [7.58, 2.55, 23.42], [15.13, -0.02, 23.42], [10.09, 0.03, 23.42], [10.09, 2.5, 23.38], [5.09, -2.5, 23.42], [12.64, -5.08, 23.42], [12.67, -0.02, 23.38], [12.64, 2.53, 23.41], [7.56, -2.51, 23.38], [7.61, 0.0, 23.42], [10.13, -5.03, 23.38], [10.14, -2.56, 23.42], [12.62, -2.53, 23.42], [5.07, 6.33, 1.53], [7.57, -3.8, 1.53], [7.59, 3.79, 1.52], [2.52, -1.27, 1.52], [2.53, 1.27, 1.54], [10.11, -1.26, 1.54], [10.12, 3.8, 1.52], [5.05, -1.26, 1.52], [5.06, 1.25, 1.52], [5.05, 3.8, 1.54], [7.59, -1.28, 1.54], [7.58, 1.28, 1.52], [10.11, 1.26, 1.54], [6.32, 5.05, 3.3], [1.26, -0.0, 3.32], [8.86, 2.54, 3.3], [8.85, 5.06, 3.29], [3.78, -0.01, 3.3], [3.8, 2.52, 3.31], [11.37, 2.53, 3.32], [6.31, -2.53, 3.3], [6.32, 0.0, 3.3], [6.32, 2.52, 3.3], [8.84, -2.54, 3.32], [8.84, 0.01, 3.31], [11.38, 0.01, 3.32], [2.54, -1.3, 5.09], [2.54, 1.24, 5.1], [10.1, 3.83, 5.09], [5.04, -1.26, 5.07], [5.06, 1.25, 5.09], [5.08, 3.77, 5.07], [7.58, -3.78, 5.1], [7.56, -1.24, 5.07], [7.58, 1.28, 5.09], [7.6, 3.79, 5.07], [10.11, -1.26, 5.03], [10.09, 1.28, 5.1], [12.65, 1.25, 5.1], [3.82, -0.08, 6.87], [3.82, 2.53, 6.85], [6.24, -2.45, 6.88], [6.32, 0.0, 6.9], [6.32, 2.52, 6.9], [6.4, 4.98, 6.88], [8.86, -2.46, 6.79], [8.82, -0.01, 6.85], [8.82, 2.6, 6.87], [8.85, 5.06, 6.99], [11.36, -0.07, 6.79], [11.36, 2.6, 6.82], [8.86, -5.12, 6.82], [5.04, 1.3, 8.66], [5.03, 3.78, 8.75], [7.62, -1.25, 8.75], [7.6, 1.22, 8.66], [7.61, 3.75, 8.75], [2.51, -1.37, 9.1], [10.11, -1.26, 8.66], [10.12, 1.33, 8.41], [10.13, 3.9, 9.1], [5.03, -1.22, 8.75], [12.64, 1.13, 8.41], [7.58, -3.66, 8.41], [10.11, -3.86, 8.41], [6.33, 2.49, 10.43], [13.4, -0.04, 10.8], [8.78, -0.46, 10.94], [9.05, 1.98, 10.4], [4.54, -1.56, 11.08], [3.6, 0.54, 10.4], [11.06, 0.29, 10.26], [6.83, -2.49, 10.8], [6.31, 0.04, 10.43], [9.16, -2.82, 10.26], [11.45, -2.07, 10.94], [8.11, 4.09, 11.08], [12.64, 2.53, 10.4]]}, "run_times": ["search for forms and paths on the learned potential PET-MAD, 28 runs (107 to 178 atoms): 2 to 5,518 s each on 8 vCPUs (AMD EPYC, Intel Xeon).", "search for forms and paths on the learned potential PET-MAD, 2 runs (176 to 178 atoms): 5,752 to 7,800 s each on 16 vCPUs (AMD EPYC).", "force constants on the learned potential PET-MAD, from which DFT's optimiser starts, 28 runs (176 to 178 atoms): 55 to 242 s each on 8 vCPUs (AMD EPYC, Intel Xeon).", "r²SCAN relaxations of forms, paths and saddles in the DFT code, 40 runs (176 to 178 atoms): 12 to 181 s each on one H100.", "r²SCAN single point, with a search for lower electronic states, in the DFT code, 21 runs (107 to 178 atoms): 36 to 122 s each on one H100.", "PBEsol stresses of the perfect crystal, for its lattice, in the DFT code (1 atoms): 4 s on 16 vCPUs (AMD EPYC).", "PBEsol single point, with a search for lower electronic states, in the DFT code, 10 runs (107 to 178 atoms): 22 to 50 s each on one H100.", "RPBE stresses of the perfect crystal, for its lattice, in the DFT code (1 atoms): 5 s on 16 vCPUs (AMD EPYC).", "RPBE single point, with a search for lower electronic states, in the DFT code, 10 runs (107 to 178 atoms): 24 to 55 s each on one H100.", "r²SCAN single point, with a search for lower electronic states, in the DFT code (177 atoms): 82 s on one H200.", "PBEsol single point, with a search for lower electronic states, in the DFT code (177 atoms): 43 s on one H200.", "RPBE single point, with a search for lower electronic states, in the DFT code (177 atoms): 40 s on one H200.", "r²SCAN relaxations of forms, paths and saddles in the DFT code, 5 runs (107 to 108 atoms): 177 to 550 s each on 8 vCPUs (AMD EPYC, AMD EPYC 9755, Intel Xeon)."]}